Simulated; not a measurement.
{"formula": "KBePO4", "space_group": "Pna2_1", "property": "electronic permittivity and Born charges", "method": {"name": "HSE06 perturbation theory, with the ions held, on the structure from r²SCAN", "program": "dft", "known_error": "In our tests of HSE06 on 19 crystals without moments, the electronic permittivity was typically 2% from the measured one, and at worst 35% too low."}, "notes": ["The indices and the reflectance, at normal incidence, hold well below the gap and above the vibrations, and the polarisability is by Clausius and Mossotti's relation. A single permittivity is a mean over directions, and the single index and the reflectance follow from the mean electronic permittivity. The principal indices are listed lowest first, and the birefringence is their spread.", "Tensors have x along a and y in the plane of a and b, and a Born tensor is that of the atom at its site's listed position, with a row for each direction of the field. An element's sites are numbered in the structure's order.", "The structure's stability wasn't tested in HSE06.", "The remaining notes are on the crystal's structure and ground state.", "The gap in r²SCAN is typically 20 to 30% too narrow, by our tests."], "values": {"electronic_permittivity": 2.36, "refractive_index": 1.54, "principal_refractive_indices": [1.534, 1.535, 1.541], "birefringence": 0.006, "reflectance_below_the_gap": 0.045, "electronic_polarisability_Å3_per_formula_unit": 6.51, "electronic_permittivity_tensor": [[2.36, 0, 0], [0, 2.35, 0], [0, 0, 2.37]], "born_charges_e": [{"site": "K", "mean": 1.21, "tensor": [[1.28, 0, -0.01], [0.01, 1.16, -0.02], [0, -0.03, 1.18]]}, {"site": "Be", "mean": 2.03, "tensor": [[1.97, -0.25, 0.08], [-0.05, 2.05, -0.19], [0.02, 0.17, 2.08]]}, {"site": "P", "mean": 3.41, "tensor": [[3.36, 0.31, 0.09], [0.11, 3.42, 0.14], [0.02, -0.07, 3.45]]}, {"site": "O1", "mean": -1.67, "tensor": [[-2.72, 0.03, 0], [0.03, -1.11, -0.03], [0, 0.02, -1.19]]}, {"site": "O2", "mean": -1.68, "tensor": [[-1.36, 0.78, 0.09], [0.57, -2.45, -0.13], [0.09, -0.16, -1.25]]}, {"site": "O3", "mean": -1.65, "tensor": [[-1.28, 0.08, -0.15], [0.06, -1.42, -0.45], [-0.18, -0.47, -2.25]]}, {"site": "O4", "mean": -1.65, "tensor": [[-1.26, 0.17, -0.03], [0.17, -1.66, 0.6], [-0.03, 0.56, -2.02]]}]}, "structure": {"cell": {"a": 8.342, "b": 8.503, "c": 4.93}, "sites": [["K", "4a", 0.0019, 0.2133, 0], ["Be", "4a", 0.1836, 0.4113, 0.5112], ["P", "4a", 0.191, 0.5813, 0.0126], ["O", "4a", 0.009, 0.5914, 0.0126], ["O", "4a", 0.241, 0.2388, 0.6096], ["O", "4a", 0.2474, 0.043, 0.2255], ["O", "4a", 0.2486, 0.4513, 0.2085]], "relaxed_in": "r²SCAN", "starting_structure": "a measured one from the Crystallography Open Database"}, "ground_state": {"method": "r²SCAN", "program": "dft", "energy_above_hull_meV_per_atom": 0, "magnetic_order": "none"}, "run_times": {"this_property": ["HSE06 single point (28 atoms, 12 k-points): 18 s on 16 vCPUs (Intel Xeon).", "HSE06 DFPT permittivity and Born charges with their ground state (28 atoms, 12 k-points, further k-points of its own for the field's response): 76 s on 16 vCPUs (AMD EPYC).", "Together these used 25 vCPU-minutes."]}}